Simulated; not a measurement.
{"material": "amorphous Hf₀.₉Sr₀.₁O₁.₆₃N₀.₁₈ on 4H-SiC", "family": "amorphous insulators on GaN and silicon carbide", "design": {"channel": "4H-SiC", "host": "Hf", "guest": "Sr", "share": 0.1, "nitrogen": 0.1}, "what": "one periodic stack of amorphous Hf₀.₉Sr₀.₁O₁.₆₃N₀.₁₈ and 4H-SiC(0001), with two interfaces", "formula": "Hf31Sr3C120H24N8O65Si120", "method": "Quenched from the melt with the learned potential PET-MAD, and partly relaxed in r²SCAN with the channel's inner planes held. The barriers use this stack's line-up, HSE06 edges for the channel, and dielectric-dependent PBE0 edges for the vibrating glass. The channel is two mirrored halves, whose backs are capped with hydrogen and face each other across a gap.", "check_against_measurements": {"summary": "Barriers for holes were compared with 18 photoemission values from three groups, mostly of simple oxides on GaN. A change of insulator within one group's values was 0.63 eV off, against 1.03 eV for predicting no change, but among the metal oxides alone it was hardly better than predicting no change. Barriers for electrons failed the same check (1.6 eV off, no better than no change), and oxynitrides, the interface's own dipole and the other properties are unchecked.", "properties": {"barrier for holes": {"bar": "missed, with an error in a change of 0.63 eV, where 0.5 was allowed and predicting no change gives 1.03", "least_change_taken_as_resolved": "0.65 eV"}}, "failed": {"barrier for electrons": "an error in a change of 1.63 eV, against a bar of 0.50 and 1.60 for predicting no change"}}, "known_limit": "Against 12 measured cases on GaN and SiC, ten of this method's conduction edges were within about 0.8 eV, as often high as low. MgO's was about 3 eV too low, and that of an oxide of Al and Ti 1.5 eV too high. So a change in the barrier for electrons between insulators was no better than predicting none.", "caveats": ["By our own rule, a cell is partly crystallised if its cations' strongest Bragg peak is over half a perfect crystal's. Glassy ones have 0.15 to 0.4 of it, and some lie between.", "The hybrid's gaps of these glasses can miss those of real films by about 2 eV either way. Silica's is 9.9 eV against a measured 8.9 (Afanas'ev and Stesmans, 2000), and MgO's barriers on GaN are 2.3 eV for holes and 0.1 for electrons, against a measured 1.2 and 2.8 (Supardan and colleagues, 2019)."], "against_photoemission": "This very pair wasn't compared. In the check's HfO₂ on 4H-SiC, the insulator's conduction edge over the channel's valence edge is 0.23 eV above one group's measured value, and the barrier for holes is 0.57 eV above one group's measured value. Nitrogen moves the valence edge, and this design may miss by another amount.", "quench_ps": 13.8, "partly_crystallised": false, "strongest_bragg_peak_of_the_cations": 0.296, "barriers_ev": {"electrons": 0.271, "holes": 1.875}, "r2scan_gap_at_one_k_point_ev": 2.594, "largest_force_left_ev_angstrom": 0.023, "structure_from_learned_potential": {"lattice_angstrom": [[9.228, 5.328, 0.0], [-9.228, 5.328, 0.0], [0.0, 0.0, 43.823]], "sites_fractional": [["Si", 0.9958, 0.5045, 0.6241], ["Si", 0.1725, 0.8392, 0.6256], ["Si", 0.0044, 0.0085, 0.626], ["Si", 0.1663, 0.3392, 0.6282], ["Si", 0.3345, 0.6673, 0.6235], ["Si", 0.3364, 0.1719, 0.6266], ["Si", 0.5019, 0.5037, 0.6277], ["Si", 0.6699, 0.8398, 0.6264], ["Si", 0.499, 0.0016, 0.6237], ["Si", 0.663, 0.3331, 0.626], ["Si", 0.8326, 0.6704, 0.6256], ["Si", 0.834, 0.1719, 0.6266], ["C", 0.1668, 0.6697, 0.6111], ["C", 0.3341, 0.0032, 0.6106], ["C", 0.169, 0.1738, 0.6122], ["C", 0.3333, 0.5006, 0.6114], ["C", 0.5016, 0.8356, 0.6108], ["C", 0.5013, 0.3376, 0.6114], ["C", 0.6677, 0.6719, 0.6119], ["C", 0.8359, 0.0062, 0.6117], ["C", 0.6672, 0.1684, 0.6113], ["C", 0.8292, 0.502, 0.611], ["C", 0.0032, 0.838, 0.6123], ["C", 0.9996, 0.3374, 0.612], ["Si", 0.1666, 0.6672, 0.5677], ["Si", 0.3331, 0.0006, 0.5678], ["Si", 0.1672, 0.1686, 0.5687], ["Si", 0.3331, 0.4991, 0.5683], ["Si", 0.5006, 0.8335, 0.5677], ["Si", 0.5002, 0.3343, 0.5685], ["Si", 0.6666, 0.6673, 0.5685], ["Si", 0.8339, 0.0013, 0.5683], ["Si", 0.6669, 0.1671, 0.568], ["Si", 0.8318, 0.5, 0.5679], ["Si", 0.0007, 0.8344, 0.5684], ["Si", 0.0001, 0.3335, 0.5684], ["C", 0.1667, 0.5, 0.5536], ["C", 0.3333, 0.8333, 0.5536], ["C", 0.1667, 1.0, 0.5536], ["C", 0.3333, 0.3333, 0.5536], ["C", 0.5, 0.6667, 0.5536], ["C", 0.5, 0.1667, 0.5536], ["C", 0.6667, 0.5, 0.5536], ["C", 0.8333, 0.8333, 0.5536], ["C", 0.6667, 1.0, 0.5536], ["C", 0.8333, 0.3333, 0.5536], ["C", 0.0, 0.6667, 0.5536], ["C", 0.0, 0.1667, 0.5536], ["Si", 0.1667, 0.5, 0.5104], ["Si", 0.3333, 0.8333, 0.5104], ["Si", 0.1667, 1.0, 0.5104], ["Si", 0.3333, 0.3333, 0.5104], ["Si", 0.5, 0.6667, 0.5104], ["Si", 0.5, 0.1667, 0.5104], ["Si", 0.6667, 0.5, 0.5104], ["Si", 0.8333, 0.8333, 0.5104], ["Si", 0.6667, 1.0, 0.5104], ["Si", 0.8333, 0.3333, 0.5104], ["Si", 0.0, 0.6667, 0.5104], ["Si", 0.0, 0.1667, 0.5104], ["C", 0.1667, 0.6667, 0.496], ["C", 0.3333, 0.0, 0.496], ["C", 0.1667, 0.1667, 0.496], ["C", 0.3333, 0.5, 0.496], ["C", 0.5, 0.8333, 0.496], ["C", 0.5, 0.3333, 0.496], ["C", 0.6667, 0.6667, 0.496], ["C", 0.8333, 0.0, 0.496], ["C", 0.6667, 0.1667, 0.496], ["C", 0.8333, 0.5, 0.496], ["C", 0.0, 0.8333, 0.496], ["C", 0.0, 0.3333, 0.496], ["Si", 0.1667, 0.6667, 0.453], ["Si", 0.3333, 0.0, 0.453], ["Si", 0.1667, 0.1667, 0.453], ["Si", 0.3333, 0.5, 0.453], ["Si", 0.5, 0.8333, 0.453], ["Si", 0.5, 0.3333, 0.453], ["Si", 0.6667, 0.6667, 0.453], ["Si", 0.8333, 0.0, 0.453], ["Si", 0.6667, 0.1667, 0.453], ["Si", 0.8333, 0.5, 0.453], ["Si", 0.0, 0.8333, 0.453], ["Si", 0.0, 0.3333, 0.453], ["C", 1.0, 0.5, 0.4387], ["C", 0.1667, 0.8333, 0.4387], ["C", 0.0, 0.0, 0.4387], ["C", 0.1667, 0.3333, 0.4387], ["C", 0.3333, 0.6667, 0.4387], ["C", 0.3333, 0.1667, 0.4387], ["C", 0.5, 0.5, 0.4387], ["C", 0.6667, 0.8333, 0.4387], ["C", 0.5, 1.0, 0.4387], ["C", 0.6667, 0.3333, 0.4387], ["C", 0.8333, 0.6667, 0.4387], ["C", 0.8333, 0.1667, 0.4387], ["Si", 1.0, 0.5, 0.3955], ["Si", 0.1667, 0.8333, 0.3955], ["Si", 0.0, 0.0, 0.3955], ["Si", 0.1667, 0.3333, 0.3955], ["Si", 0.3333, 0.6667, 0.3955], ["Si", 0.3333, 0.1667, 0.3955], ["Si", 0.5, 0.5, 0.3955], ["Si", 0.6667, 0.8333, 0.3955], ["Si", 0.5, 1.0, 0.3955], ["Si", 0.6667, 0.3333, 0.3955], ["Si", 0.8333, 0.6667, 0.3955], ["Si", 0.8333, 0.1667, 0.3955], ["C", 0.1667, 0.6667, 0.3811], ["C", 0.3333, 0.0, 0.3811], ["C", 0.1667, 0.1667, 0.3811], ["C", 0.3333, 0.5, 0.3811], ["C", 0.5, 0.8333, 0.3811], ["C", 0.5, 0.3333, 0.3811], ["C", 0.6667, 0.6667, 0.3811], ["C", 0.8333, 0.0, 0.3811], ["C", 0.6667, 0.1667, 0.3811], ["C", 0.8333, 0.5, 0.3811], ["C", 0.0, 0.8333, 0.3811], ["C", 0.0, 0.3333, 0.3811], ["H", 0.1667, 0.6667, 0.3567], ["H", 0.3333, 0.0, 0.3567], ["H", 0.1667, 0.1667, 0.3567], ["H", 0.3333, 0.5, 0.3567], ["H", 0.5, 0.8333, 0.3567], ["H", 0.5, 0.3333, 0.3567], ["H", 0.6667, 0.6667, 0.3567], ["H", 0.8333, 0.0, 0.3567], ["H", 0.6667, 0.1667, 0.3567], ["H", 0.8333, 0.5, 0.3567], ["H", 0.0, 0.8333, 0.3567], ["H", 0.0, 0.3333, 0.3567], ["Si", 0.9993, 0.5018, 0.0011], ["Si", 0.1665, 0.834, 0.9995], ["Si", 0.9997, 0.9983, 0.9994], ["Si", 0.1648, 0.3363, 0.0016], ["Si", 0.3315, 0.668, 0.9999], ["Si", 0.3314, 0.1705, 0.9997], ["Si", 0.5032, 0.4992, 0.0002], ["Si", 0.6607, 0.8278, 0.9998], ["Si", 0.5045, 0.002, 0.9976], ["Si", 0.6652, 0.3318, 0.0003], ["Si", 0.8327, 0.6694, 0.9989], ["Si", 0.8348, 0.166, 0.0011], ["C", 0.1671, 0.6683, 0.0147], ["C", 0.3358, 0.0021, 0.0123], ["C", 0.1634, 0.1674, 0.0146], ["C", 0.3356, 0.5019, 0.0135], ["C", 0.4982, 0.8343, 0.0138], ["C", 0.5005, 0.3334, 0.0148], ["C", 0.666, 0.6661, 0.0146], ["C", 0.8308, 0.9958, 0.0134], ["C", 0.6669, 0.1664, 0.0141], ["C", 0.831, 0.5007, 0.0137], ["C", 0.0004, 0.8336, 0.0142], ["C", 0.9988, 0.3343, 0.0154], ["Si", 0.167, 0.6673, 0.0576], ["Si", 0.3341, 0.0003, 0.0565], ["Si", 0.1659, 0.1664, 0.0575], ["Si", 0.3341, 0.5006, 0.0573], ["Si", 0.4995, 0.8338, 0.0571], ["Si", 0.5003, 0.3335, 0.0576], ["Si", 0.6667, 0.6666, 0.0575], ["Si", 0.8329, 0.9988, 0.0571], ["Si", 0.6661, 0.1663, 0.0573], ["Si", 0.8327, 0.5002, 0.0572], ["Si", 0.0001, 0.8334, 0.0572], ["Si", 0.9997, 0.3334, 0.058], ["C", 0.1667, 0.5, 0.0717], ["C", 0.3333, 0.8333, 0.0717], ["C", 0.1667, 1.0, 0.0717], ["C", 0.3333, 0.3333, 0.0717], ["C", 0.5, 0.6667, 0.0717], ["C", 0.5, 0.1667, 0.0717], ["C", 0.6667, 0.5, 0.0717], ["C", 0.8333, 0.8333, 0.0717], ["C", 0.6667, 1.0, 0.0717], ["C", 0.8333, 0.3333, 0.0717], ["C", 0.0, 0.6667, 0.0717], ["C", 0.0, 0.1667, 0.0717], ["Si", 0.1667, 0.5, 0.1149], ["Si", 0.3333, 0.8333, 0.1149], ["Si", 0.1667, 1.0, 0.1149], ["Si", 0.3333, 0.3333, 0.1149], ["Si", 0.5, 0.6667, 0.1149], ["Si", 0.5, 0.1667, 0.1149], ["Si", 0.6667, 0.5, 0.1149], ["Si", 0.8333, 0.8333, 0.1149], ["Si", 0.6667, 1.0, 0.1149], ["Si", 0.8333, 0.3333, 0.1149], ["Si", 0.0, 0.6667, 0.1149], ["Si", 0.0, 0.1667, 0.1149], ["C", 0.1667, 0.6667, 0.1293], ["C", 0.3333, 0.0, 0.1293], ["C", 0.1667, 0.1667, 0.1293], ["C", 0.3333, 0.5, 0.1293], ["C", 0.5, 0.8333, 0.1293], ["C", 0.5, 0.3333, 0.1293], ["C", 0.6667, 0.6667, 0.1293], ["C", 0.8333, 0.0, 0.1293], ["C", 0.6667, 0.1667, 0.1293], ["C", 0.8333, 0.5, 0.1293], ["C", 0.0, 0.8333, 0.1293], ["C", 0.0, 0.3333, 0.1293], ["Si", 0.1667, 0.6667, 0.1724], ["Si", 0.3333, 0.0, 0.1724], ["Si", 0.1667, 0.1667, 0.1724], ["Si", 0.3333, 0.5, 0.1724], ["Si", 0.5, 0.8333, 0.1724], ["Si", 0.5, 0.3333, 0.1724], ["Si", 0.6667, 0.6667, 0.1724], ["Si", 0.8333, 0.0, 0.1724], ["Si", 0.6667, 0.1667, 0.1724], ["Si", 0.8333, 0.5, 0.1724], ["Si", 0.0, 0.8333, 0.1724], ["Si", 0.0, 0.3333, 0.1724], ["C", 1.0, 0.5, 0.1866], ["C", 0.1667, 0.8333, 0.1866], ["C", 0.0, 0.0, 0.1866], ["C", 0.1667, 0.3333, 0.1866], ["C", 0.3333, 0.6667, 0.1866], ["C", 0.3333, 0.1667, 0.1866], ["C", 0.5, 0.5, 0.1866], ["C", 0.6667, 0.8333, 0.1866], ["C", 0.5, 1.0, 0.1866], ["C", 0.6667, 0.3333, 0.1866], ["C", 0.8333, 0.6667, 0.1866], ["C", 0.8333, 0.1667, 0.1866], ["Si", 1.0, 0.5, 0.2298], ["Si", 0.1667, 0.8333, 0.2298], ["Si", 0.0, 0.0, 0.2298], ["Si", 0.1667, 0.3333, 0.2298], ["Si", 0.3333, 0.6667, 0.2298], ["Si", 0.3333, 0.1667, 0.2298], ["Si", 0.5, 0.5, 0.2298], ["Si", 0.6667, 0.8333, 0.2298], ["Si", 0.5, 1.0, 0.2298], ["Si", 0.6667, 0.3333, 0.2298], ["Si", 0.8333, 0.6667, 0.2298], ["Si", 0.8333, 0.1667, 0.2298], ["C", 0.1667, 0.6667, 0.2442], ["C", 0.3333, 0.0, 0.2442], ["C", 0.1667, 0.1667, 0.2442], ["C", 0.3333, 0.5, 0.2442], ["C", 0.5, 0.8333, 0.2442], ["C", 0.5, 0.3333, 0.2442], ["C", 0.6667, 0.6667, 0.2442], ["C", 0.8333, 0.0, 0.2442], ["C", 0.6667, 0.1667, 0.2442], ["C", 0.8333, 0.5, 0.2442], ["C", 0.0, 0.8333, 0.2442], ["C", 0.0, 0.3333, 0.2442], ["H", 0.1667, 0.6667, 0.2686], ["H", 0.3333, 0.0, 0.2686], ["H", 0.1667, 0.1667, 0.2686], ["H", 0.3333, 0.5, 0.2686], ["H", 0.5, 0.8333, 0.2686], ["H", 0.5, 0.3333, 0.2686], ["H", 0.6667, 0.6667, 0.2686], ["H", 0.8333, 0.0, 0.2686], ["H", 0.6667, 0.1667, 0.2686], ["H", 0.8333, 0.5, 0.2686], ["H", 0.0, 0.8333, 0.2686], ["H", 0.0, 0.3333, 0.2686], ["O", 0.1569, 0.8264, 0.9621], ["O", 0.4332, 0.9369, 0.8973], ["Hf", 0.9568, 0.2284, 0.8778], ["O", 0.5453, 0.9583, 0.7157], ["O", 0.2898, 0.5611, 0.7858], ["O", 0.1594, 0.1592, 0.7806], ["Hf", 0.8549, 0.2525, 0.7565], ["O", 0.0269, 0.0855, 0.8971], ["Hf", 0.1386, 0.5025, 0.9315], ["O", 0.4119, 0.3756, 0.7943], ["O", 0.3389, 0.6706, 0.6614], ["O", 0.0918, 0.6464, 0.784], ["O", 0.4473, 0.6259, 0.8435], ["Hf", 0.2529, 0.3722, 0.7673], ["O", 0.0943, 0.4063, 0.8525], ["O", 0.6679, 0.5639, 0.7664], ["O", 0.4953, 0.9953, 0.6618], ["O", 0.6258, 0.7967, 0.9063], ["N", 0.6625, 0.1003, 0.7686], ["N", 0.789, 0.3001, 0.8505], ["O", 0.3257, 0.6674, 0.9617], ["O", 0.1016, 0.4123, 0.7391], ["O", 0.6533, 0.3168, 0.9618], ["Hf", 0.4541, 0.038, 0.7583], ["Hf", 0.2395, 0.7687, 0.8832], ["O", 0.8415, 0.6731, 0.6634], ["N", 0.8546, 0.0816, 0.7285], ["N", 0.3141, 0.6444, 0.9026], ["O", 0.3142, 0.2096, 0.9064], ["O", 0.6545, 0.492, 0.8397], ["Hf", 0.4909, 0.3241, 0.9327], ["O", 0.3454, 0.38, 0.7274], ["O", 0.2486, 0.7626, 0.8377], ["Hf", 0.3348, 0.4662, 0.8743], ["O", 0.1043, 0.9934, 0.8315], ["O", 0.5206, 0.498, 0.9618], ["O", 0.2715, 0.2766, 0.8495], ["O", 0.0062, 0.017, 0.6635], ["O", 0.2704, 0.8617, 0.7306], ["Hf", 0.6445, 0.1566, 0.6921], ["Sr", 0.2207, 0.1121, 0.7056], ["O", 0.9568, 0.6046, 0.8413], ["O", 0.5542, 0.9316, 0.8377], ["O", 0.8101, 0.6602, 0.8985], ["Hf", 0.8399, 0.7403, 0.7503], ["O", 0.981, 0.2598, 0.7939], ["Hf", 0.3178, 0.1664, 0.8113], ["Sr", 0.7094, 0.8146, 0.8559], ["Hf", 0.956, 0.4215, 0.8215], ["O", 0.6832, 0.8608, 0.6636], ["Sr", 0.617, 0.4435, 0.7071], ["O", 0.9807, 0.5121, 0.6617], ["O", 0.0071, 0.5076, 0.9644], ["O", 0.1865, 0.8359, 0.6645], ["Hf", 0.9998, 0.7058, 0.6916], ["O", 0.0578, 0.6247, 0.9086], ["N", 0.83, 0.6796, 0.9599], ["N", 0.157, 0.3564, 0.6683], ["O", 0.3422, 0.1653, 0.6626], ["Hf", 0.7792, 0.4833, 0.8704], ["O", 0.2762, 0.9669, 0.7906], ["O", 0.6361, 0.305, 0.902], ["O", 0.4371, 0.8296, 0.7724], ["O", 0.6326, 0.8015, 0.9624], ["O", 0.4987, 0.1761, 0.7218], ["Hf", 0.9583, 0.0494, 0.803], ["O", 0.7075, 0.783, 0.7254], ["Hf", 0.6592, 0.9206, 0.7517], ["O", 0.9613, 0.8384, 0.7871], ["O", 0.1582, 0.3469, 0.9635], ["Hf", 0.6654, 0.663, 0.9316], ["Hf", 0.481, 0.8222, 0.9301], ["O", 0.8374, 0.1681, 0.964], ["Hf", 0.6374, 0.4198, 0.7965], ["N", 0.3274, 0.192, 0.9617], ["Hf", 0.3589, 0.8242, 0.6918], ["Hf", 0.2238, 0.6528, 0.7496], ["Hf", 0.5794, 0.0974, 0.8629], ["Hf", 0.3488, 0.5063, 0.6898], ["O", 0.8139, 0.3218, 0.7156], ["O", 0.01, 0.0044, 0.9616], ["O", 0.9849, 0.8738, 0.714], ["Hf", 0.1903, 0.0786, 0.8738], ["O", 0.1669, 0.352, 0.906], ["O", 0.3928, 0.1049, 0.8519], ["O", 0.8975, 0.0719, 0.8439], ["O", 0.1231, 0.6138, 0.7067], ["O", 0.6574, 0.3141, 0.6636], ["Hf", 0.1514, 0.1812, 0.9381], ["Hf", 0.0997, 0.8, 0.8099], ["O", 0.8326, 0.1836, 0.6653], ["O", 0.8166, 0.3993, 0.7859], ["Hf", 0.4036, 0.7468, 0.8157], ["O", 0.8698, 0.6016, 0.7262], ["N", 0.5024, 0.5096, 0.6662], ["Hf", 0.7387, 0.2162, 0.9324], ["O", 0.3853, 0.676, 0.7194], ["O", 0.5276, 0.0015, 0.9594], ["O", 0.139, 0.8891, 0.8954], ["O", 0.7586, 0.8964, 0.7892], ["Hf", 0.8436, 0.9431, 0.6942], ["O", 0.9289, 0.3453, 0.9131], ["Hf", 0.0026, 0.7535, 0.931], ["O", 0.5015, 0.4912, 0.9037], ["O", 0.7236, 0.0946, 0.8955], ["O", 0.5053, 0.205, 0.7908], ["Hf", 0.01, 0.3886, 0.6927]]}, "structure_after_r2scan": {"lattice_angstrom": [[9.228, 5.328, 0.0], [-9.228, 5.328, 0.0], [0.0, 0.0, 43.823]], "sites_fractional": [["Si", 0.9947, 0.5008, 0.6239], ["Si", 0.1717, 0.8358, 0.6256], ["Si", 0.0039, 0.0047, 0.626], ["Si", 0.1652, 0.3358, 0.6275], ["Si", 0.3343, 0.664, 0.6234], ["Si", 0.3354, 0.1693, 0.6266], ["Si", 0.5014, 0.5004, 0.6274], ["Si", 0.6695, 0.8368, 0.6261], ["Si", 0.4974, 0.9979, 0.6235], ["Si", 0.6619, 0.3299, 0.6261], ["Si", 0.8326, 0.6684, 0.6253], ["Si", 0.8333, 0.1689, 0.6261], ["C", 0.1662, 0.6666, 0.6112], ["C", 0.3332, 0.0009, 0.6107], ["C", 0.168, 0.1703, 0.612], ["C", 0.3332, 0.4981, 0.6111], ["C", 0.5009, 0.8329, 0.6107], ["C", 0.5007, 0.3347, 0.6113], ["C", 0.6673, 0.6691, 0.6118], ["C", 0.8358, 0.0035, 0.6117], ["C", 0.6659, 0.1655, 0.6113], ["C", 0.8285, 0.4995, 0.6111], ["C", 0.003, 0.8354, 0.6122], ["C", 0.9986, 0.3349, 0.6116], ["Si", 0.1664, 0.6666, 0.5678], ["Si", 0.3329, 0.0001, 0.5678], ["Si", 0.1671, 0.1679, 0.5686], ["Si", 0.3332, 0.4987, 0.5682], ["Si", 0.5006, 0.833, 0.5677], ["Si", 0.5001, 0.3338, 0.5684], ["Si", 0.6665, 0.6668, 0.5685], ["Si", 0.8339, 0.0009, 0.5683], ["Si", 0.6666, 0.1665, 0.568], ["Si", 0.8314, 0.4995, 0.5679], ["Si", 0.0009, 0.834, 0.5684], ["Si", 0.9999, 0.3331, 0.5682], ["C", 0.1667, 0.5, 0.5536], ["C", 0.3333, 0.8333, 0.5536], ["C", 0.1667, 1.0, 0.5536], ["C", 0.3333, 0.3333, 0.5536], ["C", 0.5, 0.6667, 0.5536], ["C", 0.5, 0.1667, 0.5536], ["C", 0.6667, 0.5, 0.5536], ["C", 0.8333, 0.8333, 0.5536], ["C", 0.6667, 1.0, 0.5536], ["C", 0.8333, 0.3333, 0.5536], ["C", 0.0, 0.6667, 0.5536], ["C", 0.0, 0.1667, 0.5536], ["Si", 0.1667, 0.5, 0.5104], ["Si", 0.3333, 0.8333, 0.5104], ["Si", 0.1667, 1.0, 0.5104], ["Si", 0.3333, 0.3333, 0.5104], ["Si", 0.5, 0.6667, 0.5104], ["Si", 0.5, 0.1667, 0.5104], ["Si", 0.6667, 0.5, 0.5104], ["Si", 0.8333, 0.8333, 0.5104], ["Si", 0.6667, 1.0, 0.5104], ["Si", 0.8333, 0.3333, 0.5104], ["Si", 0.0, 0.6667, 0.5104], ["Si", 0.0, 0.1667, 0.5104], ["C", 0.1667, 0.6667, 0.496], ["C", 0.3333, 0.0, 0.496], ["C", 0.1667, 0.1667, 0.496], ["C", 0.3333, 0.5, 0.496], ["C", 0.5, 0.8333, 0.496], ["C", 0.5, 0.3333, 0.496], ["C", 0.6667, 0.6667, 0.496], ["C", 0.8333, 0.0, 0.496], ["C", 0.6667, 0.1667, 0.496], ["C", 0.8333, 0.5, 0.496], ["C", 0.0, 0.8333, 0.496], ["C", 0.0, 0.3333, 0.496], ["Si", 0.1667, 0.6667, 0.453], ["Si", 0.3333, 0.0, 0.453], ["Si", 0.1667, 0.1667, 0.453], ["Si", 0.3333, 0.5, 0.453], ["Si", 0.5, 0.8333, 0.453], ["Si", 0.5, 0.3333, 0.453], ["Si", 0.6667, 0.6667, 0.453], ["Si", 0.8333, 0.0, 0.453], ["Si", 0.6667, 0.1667, 0.453], ["Si", 0.8333, 0.5, 0.453], ["Si", 0.0, 0.8333, 0.453], ["Si", 0.0, 0.3333, 0.453], ["C", 1.0, 0.5, 0.4387], ["C", 0.1667, 0.8333, 0.4387], ["C", 0.0, 0.0, 0.4387], ["C", 0.1667, 0.3333, 0.4387], ["C", 0.3333, 0.6667, 0.4387], ["C", 0.3333, 0.1667, 0.4387], ["C", 0.5, 0.5, 0.4387], ["C", 0.6667, 0.8333, 0.4387], ["C", 0.5, 1.0, 0.4387], ["C", 0.6667, 0.3333, 0.4387], ["C", 0.8333, 0.6667, 0.4387], ["C", 0.8333, 0.1667, 0.4387], ["Si", 1.0, 0.5, 0.3955], ["Si", 0.1667, 0.8333, 0.3955], ["Si", 0.0, 0.0, 0.3955], ["Si", 0.1667, 0.3333, 0.3955], ["Si", 0.3333, 0.6667, 0.3955], ["Si", 0.3333, 0.1667, 0.3955], ["Si", 0.5, 0.5, 0.3955], ["Si", 0.6667, 0.8333, 0.3955], ["Si", 0.5, 1.0, 0.3955], ["Si", 0.6667, 0.3333, 0.3955], ["Si", 0.8333, 0.6667, 0.3955], ["Si", 0.8333, 0.1667, 0.3955], ["C", 0.1667, 0.6667, 0.3811], ["C", 0.3333, 0.0, 0.3811], ["C", 0.1667, 0.1667, 0.3811], ["C", 0.3333, 0.5, 0.3811], ["C", 0.5, 0.8333, 0.3811], ["C", 0.5, 0.3333, 0.3811], ["C", 0.6667, 0.6667, 0.3811], ["C", 0.8333, 0.0, 0.3811], ["C", 0.6667, 0.1667, 0.3811], ["C", 0.8333, 0.5, 0.3811], ["C", 0.0, 0.8333, 0.3811], ["C", 0.0, 0.3333, 0.3811], ["H", 0.1667, 0.6667, 0.3567], ["H", 0.3333, 0.0, 0.3567], ["H", 0.1667, 0.1667, 0.3567], ["H", 0.3333, 0.5, 0.3567], ["H", 0.5, 0.8333, 0.3567], ["H", 0.5, 0.3333, 0.3567], ["H", 0.6667, 0.6667, 0.3567], ["H", 0.8333, 0.0, 0.3567], ["H", 0.6667, 0.1667, 0.3567], ["H", 0.8333, 0.5, 0.3567], ["H", 0.0, 0.8333, 0.3567], ["H", 0.0, 0.3333, 0.3567], ["Si", 0.9995, 0.5033, 0.9997], ["Si", 0.1667, 0.8338, 0.9992], ["Si", 0.9986, 0.9976, 0.0003], ["Si", 0.1645, 0.3328, 0.0012], ["Si", 0.331, 0.6645, 0.9993], ["Si", 0.3314, 0.1685, 0.9999], ["Si", 0.5037, 0.4959, 0.9999], ["Si", 0.661, 0.8252, 0.9993], ["Si", 0.5046, 0.9983, 0.9971], ["Si", 0.6651, 0.3284, 0.9998], ["Si", 0.8335, 0.6687, 0.9994], ["Si", 0.8346, 0.1639, 0.0015], ["C", 0.167, 0.6668, 0.0141], ["C", 0.3364, 0.0004, 0.0121], ["C", 0.1638, 0.1661, 0.015], ["C", 0.3355, 0.4991, 0.0131], ["C", 0.4978, 0.8311, 0.0133], ["C", 0.5013, 0.3312, 0.0147], ["C", 0.6658, 0.6641, 0.0145], ["C", 0.8296, 0.994, 0.0139], ["C", 0.6664, 0.1638, 0.014], ["C", 0.8313, 0.4986, 0.0132], ["C", 0.0011, 0.8331, 0.0145], ["C", 0.9996, 0.3355, 0.0144], ["Si", 0.1668, 0.6668, 0.0572], ["Si", 0.3343, 0.9999, 0.0564], ["Si", 0.166, 0.1664, 0.0577], ["Si", 0.3341, 0.5, 0.0571], ["Si", 0.4994, 0.8332, 0.0569], ["Si", 0.5005, 0.3331, 0.0575], ["Si", 0.6666, 0.6662, 0.0574], ["Si", 0.8322, 0.9981, 0.0573], ["Si", 0.6657, 0.1657, 0.0573], ["Si", 0.8328, 0.4996, 0.057], ["Si", 0.0002, 0.8333, 0.0573], ["Si", 0.9999, 0.3341, 0.0576], ["C", 0.1667, 0.5, 0.0717], ["C", 0.3333, 0.8333, 0.0717], ["C", 0.1667, 1.0, 0.0717], ["C", 0.3333, 0.3333, 0.0717], ["C", 0.5, 0.6667, 0.0717], ["C", 0.5, 0.1667, 0.0717], ["C", 0.6667, 0.5, 0.0717], ["C", 0.8333, 0.8333, 0.0717], ["C", 0.6667, 1.0, 0.0717], ["C", 0.8333, 0.3333, 0.0717], ["C", 0.0, 0.6667, 0.0717], ["C", 0.0, 0.1667, 0.0717], ["Si", 0.1667, 0.5, 0.1149], ["Si", 0.3333, 0.8333, 0.1149], ["Si", 0.1667, 1.0, 0.1149], ["Si", 0.3333, 0.3333, 0.1149], ["Si", 0.5, 0.6667, 0.1149], ["Si", 0.5, 0.1667, 0.1149], ["Si", 0.6667, 0.5, 0.1149], ["Si", 0.8333, 0.8333, 0.1149], ["Si", 0.6667, 1.0, 0.1149], ["Si", 0.8333, 0.3333, 0.1149], ["Si", 0.0, 0.6667, 0.1149], ["Si", 0.0, 0.1667, 0.1149], ["C", 0.1667, 0.6667, 0.1293], ["C", 0.3333, 0.0, 0.1293], ["C", 0.1667, 0.1667, 0.1293], ["C", 0.3333, 0.5, 0.1293], ["C", 0.5, 0.8333, 0.1293], ["C", 0.5, 0.3333, 0.1293], ["C", 0.6667, 0.6667, 0.1293], ["C", 0.8333, 0.0, 0.1293], ["C", 0.6667, 0.1667, 0.1293], ["C", 0.8333, 0.5, 0.1293], ["C", 0.0, 0.8333, 0.1293], ["C", 0.0, 0.3333, 0.1293], ["Si", 0.1667, 0.6667, 0.1724], ["Si", 0.3333, 0.0, 0.1724], ["Si", 0.1667, 0.1667, 0.1724], ["Si", 0.3333, 0.5, 0.1724], ["Si", 0.5, 0.8333, 0.1724], ["Si", 0.5, 0.3333, 0.1724], ["Si", 0.6667, 0.6667, 0.1724], ["Si", 0.8333, 0.0, 0.1724], ["Si", 0.6667, 0.1667, 0.1724], ["Si", 0.8333, 0.5, 0.1724], ["Si", 0.0, 0.8333, 0.1724], ["Si", 0.0, 0.3333, 0.1724], ["C", 1.0, 0.5, 0.1866], ["C", 0.1667, 0.8333, 0.1866], ["C", 0.0, 0.0, 0.1866], ["C", 0.1667, 0.3333, 0.1866], ["C", 0.3333, 0.6667, 0.1866], ["C", 0.3333, 0.1667, 0.1866], ["C", 0.5, 0.5, 0.1866], ["C", 0.6667, 0.8333, 0.1866], ["C", 0.5, 1.0, 0.1866], ["C", 0.6667, 0.3333, 0.1866], ["C", 0.8333, 0.6667, 0.1866], ["C", 0.8333, 0.1667, 0.1866], ["Si", 1.0, 0.5, 0.2298], ["Si", 0.1667, 0.8333, 0.2298], ["Si", 0.0, 0.0, 0.2298], ["Si", 0.1667, 0.3333, 0.2298], ["Si", 0.3333, 0.6667, 0.2298], ["Si", 0.3333, 0.1667, 0.2298], ["Si", 0.5, 0.5, 0.2298], ["Si", 0.6667, 0.8333, 0.2298], ["Si", 0.5, 1.0, 0.2298], ["Si", 0.6667, 0.3333, 0.2298], ["Si", 0.8333, 0.6667, 0.2298], ["Si", 0.8333, 0.1667, 0.2298], ["C", 0.1667, 0.6667, 0.2442], ["C", 0.3333, 0.0, 0.2442], ["C", 0.1667, 0.1667, 0.2442], ["C", 0.3333, 0.5, 0.2442], ["C", 0.5, 0.8333, 0.2442], ["C", 0.5, 0.3333, 0.2442], ["C", 0.6667, 0.6667, 0.2442], ["C", 0.8333, 0.0, 0.2442], ["C", 0.6667, 0.1667, 0.2442], ["C", 0.8333, 0.5, 0.2442], ["C", 0.0, 0.8333, 0.2442], ["C", 0.0, 0.3333, 0.2442], ["H", 0.1667, 0.6667, 0.2686], ["H", 0.3333, 0.0, 0.2686], ["H", 0.1667, 0.1667, 0.2686], ["H", 0.3333, 0.5, 0.2686], ["H", 0.5, 0.8333, 0.2686], ["H", 0.5, 0.3333, 0.2686], ["H", 0.6667, 0.6667, 0.2686], ["H", 0.8333, 0.0, 0.2686], ["H", 0.6667, 0.1667, 0.2686], ["H", 0.8333, 0.5, 0.2686], ["H", 0.0, 0.8333, 0.2686], ["H", 0.0, 0.3333, 0.2686], ["O", 0.157, 0.8255, 0.9618], ["O", 0.4252, 0.9094, 0.8965], ["Hf", 0.9507, 0.2009, 0.8776], ["O", 0.5482, 0.9476, 0.7151], ["O", 0.2848, 0.5376, 0.7854], ["O", 0.1594, 0.1316, 0.7804], ["Hf", 0.8556, 0.2227, 0.7557], ["O", 0.0264, 0.0609, 0.8966], ["Hf", 0.1382, 0.4795, 0.9303], ["O", 0.4096, 0.3513, 0.794], ["O", 0.3399, 0.6625, 0.6612], ["O", 0.0868, 0.6306, 0.781], ["O", 0.4474, 0.597, 0.8425], ["Hf", 0.2475, 0.3463, 0.768], ["O", 0.097, 0.3745, 0.852], ["O", 0.6723, 0.5406, 0.7668], ["O", 0.4921, 0.9876, 0.6616], ["O", 0.6209, 0.7703, 0.9055], ["N", 0.6629, 0.0732, 0.7686], ["N", 0.7966, 0.2692, 0.8515], ["O", 0.3232, 0.6591, 0.9611], ["O", 0.1006, 0.3948, 0.7377], ["O", 0.6535, 0.3082, 0.9613], ["Hf", 0.4559, 0.019, 0.7584], ["Hf", 0.232, 0.7376, 0.8815], ["O", 0.8439, 0.6749, 0.6631], ["N", 0.8556, 0.0533, 0.7291], ["N", 0.3123, 0.6202, 0.9021], ["O", 0.3116, 0.1748, 0.907], ["O", 0.6639, 0.4636, 0.8404], ["Hf", 0.4891, 0.3061, 0.9318], ["O", 0.3398, 0.3631, 0.7274], ["O", 0.2487, 0.7332, 0.836], ["Hf", 0.3306, 0.437, 0.8732], ["O", 0.1032, 0.9673, 0.8319], ["O", 0.5227, 0.489, 0.9617], ["O", 0.2742, 0.2472, 0.8501], ["O", 0.0052, 0.0084, 0.6636], ["O", 0.2735, 0.8471, 0.7307], ["Hf", 0.6407, 0.1475, 0.6913], ["Sr", 0.2197, 0.0931, 0.7059], ["O", 0.9618, 0.5749, 0.8411], ["O", 0.5551, 0.9042, 0.838], ["O", 0.8051, 0.6205, 0.9009], ["Hf", 0.8404, 0.7185, 0.7503], ["O", 0.9902, 0.2374, 0.7924], ["Hf", 0.3166, 0.1427, 0.812], ["Sr", 0.7068, 0.7858, 0.8555], ["Hf", 0.9564, 0.3917, 0.8213], ["O", 0.6833, 0.8553, 0.6633], ["Sr", 0.608, 0.4307, 0.7077], ["O", 0.9761, 0.5036, 0.6616], ["O", 0.0072, 0.522, 0.9616], ["O", 0.1851, 0.8289, 0.6645], ["Hf", 0.9985, 0.689, 0.6909], ["O", 0.0487, 0.5818, 0.904], ["N", 0.8335, 0.6758, 0.9605], ["N", 0.1551, 0.3515, 0.6672], ["O", 0.341, 0.1651, 0.6627], ["Hf", 0.789, 0.4557, 0.8716], ["O", 0.2773, 0.9441, 0.7907], ["O", 0.6308, 0.2751, 0.9013], ["O", 0.4352, 0.8073, 0.7722], ["O", 0.6341, 0.7939, 0.9619], ["O", 0.4974, 0.1615, 0.7223], ["Hf", 0.957, 0.0191, 0.8024], ["O", 0.7046, 0.754, 0.7246], ["Hf", 0.653, 0.8915, 0.7506], ["O", 0.9632, 0.8185, 0.7869], ["O", 0.1553, 0.3354, 0.9631], ["Hf", 0.6674, 0.6471, 0.9322], ["Hf", 0.4802, 0.8044, 0.929], ["O", 0.8381, 0.1633, 0.9647], ["Hf", 0.6387, 0.3954, 0.7968], ["N", 0.3268, 0.1889, 0.9619], ["Hf", 0.3604, 0.8141, 0.6917], ["Hf", 0.2237, 0.6325, 0.7489], ["Hf", 0.5756, 0.068, 0.8632], ["Hf", 0.3454, 0.4941, 0.6897], ["O", 0.8124, 0.2979, 0.7164], ["O", 0.0045, 0.0061, 0.9631], ["O", 0.9869, 0.8545, 0.7145], ["Hf", 0.186, 0.0425, 0.8752], ["O", 0.1657, 0.3282, 0.9057], ["O", 0.388, 0.0708, 0.8518], ["O", 0.8941, 0.0436, 0.843], ["O", 0.128, 0.6022, 0.7058], ["O", 0.6555, 0.3086, 0.6637], ["Hf", 0.149, 0.1647, 0.9379], ["Hf", 0.1017, 0.7776, 0.8092], ["O", 0.8319, 0.1826, 0.6646], ["O", 0.815, 0.371, 0.787], ["Hf", 0.4067, 0.7215, 0.8152], ["O", 0.8667, 0.5806, 0.7248], ["N", 0.4999, 0.5028, 0.666], ["Hf", 0.7272, 0.1884, 0.9327], ["O", 0.3916, 0.6666, 0.7192], ["O", 0.5298, 0.995, 0.9587], ["O", 0.1287, 0.849, 0.8963], ["O", 0.7551, 0.865, 0.7877], ["Hf", 0.8422, 0.9162, 0.6939], ["O", 0.9239, 0.3134, 0.9139], ["Hf", 0.9989, 0.7003, 0.9339], ["O", 0.4944, 0.4651, 0.9034], ["O", 0.7129, 0.0617, 0.8969], ["O", 0.5064, 0.182, 0.7915], ["Hf", 0.0067, 0.3764, 0.692]]}, "definitions": "The barrier for holes is the channel's valence edge less the insulator's, and that for electrons is the insulator's conduction edge less the channel's. By our own rule, the glass's valence edge passes over one filled level for every 20 anions, which in oxides usually puts it 0.2 to 0.7 eV under the highest, and with nitrogen can put it further. Its conduction edge passes over up to as many empty levels that are spread over fewer than ten atoms.", "run_times": ["r²SCAN and HSE06 on the channel's crystal (8 atoms): 8 s on 16 vCPUs (Intel Xeon).", "melt, quench and vibrations of the glass with PET-MAD, 6 runs (101 atoms): 3,575 to 3,692 s each on 4 vCPUs (AMD EPYC).", "r²SCAN relaxation of the glass in the DFT code, 6 runs (101 atoms): 196 to 659 s each on 16 vCPUs (AMD EPYC, Intel Xeon).", "levels of the glass in the DFT code, once with HSE06 and twice with dielectric-dependent PBE0, 6 runs (101 atoms): 480 to 1,556 s each on 16 vCPUs (AMD EPYC, Intel Xeon).", "melt and quench of the insulator on the channel with PET-MAD, 10 runs (275 atoms): 1,076 to 1,880 s each on 16 vCPUs (AMD EPYC).", "r²SCAN relaxation of the stack in the DFT code, 10 runs (371 atoms): 205 to 982 s each on 16 vCPUs (AMD EPYC, Intel Xeon)."]}